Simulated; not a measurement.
{"formula": "La2Co2O7", "space_group": "I-4", "property": "orbital make-up of the electronic states", "method": {"name": "r²SCAN+U (U = 2.3 eV on Co), with Löwdin's projections of the states", "program": "our DFT code", "known_error": "In our tests on eleven compounds of Cr to Ni, VASP's U, which acts on other orbitals than our DFT code's, gave the d states 1 to 9 points more of the valence edge, in one made the lowest empty state another band's, and moved the d states' centre up by up to 0.4 eV and the anion's p down by up to 0.6 in the five where those were compared, while another choice of orbitals often changes a share by 10 to 60% of itself."}, "notes": ["Our DFT code projects the states on free atoms' orbitals, made orthogonal by Löwdin's method, and our own script averages over energy, so counts and shares are approximate.", "A shell's centre is the mean energy of the middle 80% of its filled states, over all its element's atoms, and its marks are the means around their 10% and 90% points. Its count includes its share of the bonds, so a formally empty shell has one too.", "What a shell has below the lowest energy that is counted, as in the 2s bands of N, O and F, is left out, so its count can be short.", "Energies are from the valence-band top, and states are counted down to −12 eV. A shell may have gaps between its marks, so its centre is a mean and needn't be a level. Weight in a distant band can pull a mark far out, and the centre too.", "The U lowers the filled states of the shell that it acts on and raises the empty ones, so these figures depend on its size.", "The shares of the highest filled and the lowest empty state are means over any states that are degenerate with them. Those within 0.3 eV can differ, since a flatter band nearby can outweigh that state.", "The rest of the states lies in shells that aren't named, such as most elements' outer s, or in no orbital, as between the atoms. Most metals' empty p shells aren't projected on, so their neighbours' counts and shares take in part of that weight.", "The d shell of La is wide enough to take in part of the neighbours' states, so its weight in the filled states can be too high.", "The f shell of La is empty in the free atom, so its count is mixed in from other states, and its weight in the filled states depends much on the projection.", "The remaining notes are on the crystal's structure and ground state.", "In our tests on oxides, the gap in r²SCAN with a U missed measured ones by 0.5 eV on average, and was about as often too wide as too narrow.", "r²SCAN+U can choose the wrong magnetic order, or give one to a crystal that really has none.", "With a U, an order of the d orbitals can distort a crystal far more than it really does."], "caution": "The crystal's structure or ground state is in some doubt; see the notes after the results.", "values": {"filled_shells": {"La 5d": {"electrons_per_atom": 1.1, "centre_eV": -2.75, "lower_mark_eV": -4.4, "upper_mark_eV": -0.9}, "La 4f": {"electrons_per_atom": 0.2, "centre_eV": -1.81, "lower_mark_eV": -3.7, "upper_mark_eV": -0.5}, "Co 3d": {"electrons_per_atom": 6.8, "centre_eV": -4.41, "lower_mark_eV": -6.3, "upper_mark_eV": -1.3}, "O 2p": {"electrons_per_atom": 4.8, "centre_eV": -2.15, "lower_mark_eV": -4.6, "upper_mark_eV": -0.5}}, "shares_within_0.3_eV_of_the_valence_band_top_percent": {"O 2p": 83, "Co 3d": 12, "La 5d": 2, "La 4f": 1, "the rest": 2}, "shares_within_0.3_eV_of_the_conduction_band_bottom_percent": {"O 2p": 63, "Co 3d": 26, "La 5d": 5, "La 4f": 1, "the rest": 6}, "shares_of_the_highest_filled_state_percent": {"O 2p": 82, "Co 3d": 12, "La 5d": 2, "La 4f": 2, "the rest": 2}, "shares_of_the_lowest_empty_state_percent": {"O 2p": 59, "Co 3d": 27, "La 5d": 6, "La 4f": 1, "the rest": 6}}, "structure": {"cell": {"a": 7.33, "c": 10.46}, "sites": [["La", "8g", 0.0158, 0.2491, 0.1258], ["Co", "8g", 0.0017, 0.2529, 0.6289], ["O", "2a", 0, 0, 0], ["O", "2c", 0, 0.5, 0.25], ["O", "4e", 0, 0, 0.2951], ["O", "4f", 0, 0.5, 0.5504], ["O", "8g", 0.1835, 0.2081, 0.5191], ["O", "8g", 0.1946, 0.7032, 0.7285]], "relaxed_in": "r²SCAN+U (U = 2.3 eV on Co)", "starting_structure": "a guess, made by putting other elements into a known structure and scaling its cell"}, "ground_state": {"method": "r²SCAN+U", "program": "our DFT code", "energy_above_hull_meV_per_atom": 188, "magnetic_order": "antiferromagnetic"}, "notes_on_the_results": {"notes": ["The remaining notes are on the crystal's structure and ground state.", "The crystal's relaxation began in space group Fd-3m with 22 atoms in the primitive cell, and didn't keep that symmetry.", "Against the structure on which the magnetic orders were first compared, the lowest one's relaxation shifts atoms by up to 0.12 Å.", "The electrons with a U may settle in several states, and this is the lowest that a search found in this cell."]}, "run_times": {"this_property": ["Our DFT code, r²SCAN+U single point with density of states (44 atoms, 48 k-points, 384-point k-mesh for the density of states, spin-polarised): 7.6 min on 16 vCPUs (AMD EPYC)."]}}